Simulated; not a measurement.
{"formula": "Ba2Ir3InSn4", "space_group": "P-4m2", "property": "Mössbauer parameters", "of": {"nucleus": "193Ir"}, "method": {"name": "r²SCAN", "program": "dft", "known_error": "These runs use's own PAW data, which differ from the ground state's."}, "notes": ["Spin–orbit coupling is left out, which can move the gradients at and beside Ir, In and Sn. In our tests it moved some heavy elements' by next to nothing, and Bi's in Bi₂Se₃ by over half.", "Where the asymmetry is near 1, the signs and Vzz's axis say little."], "caution": "Some of these results are doubtful; see the notes after them.", "structure": {"cell": {"a": 4.689, "c": 11.197}, "sites": [["Ba", "2g", 0, 0.5, 0.2546], ["Ir", "1a", 0, 0, 0], ["Ir", "2g", 0, 0.5, 0.6188], ["In", "1b", 0.5, 0.5, 0], ["Sn", "1c", 0.5, 0.5, 0.5], ["Sn", "1d", 0, 0, 0.5], ["Sn", "2g", 0, 0.5, 0.8569]], "relaxed_in": "r²SCAN", "starting_structure": "a calculated one from the Alexandria database"}, "values": {"sites": {"Ir1": {"isomer_shift_mm_per_s": -0.86, "quadrupole_splitting_mm_per_s": 0.15, "Vzz_1e21_V_per_m2": 0.94, "asymmetry": 0, "Vzz_axis": "along c"}, "Ir2": {"isomer_shift_mm_per_s": 0.17, "quadrupole_splitting_mm_per_s": -1.03, "Vzz_1e21_V_per_m2": -6.03, "asymmetry": 0.82, "Vzz_axis": "along c (towards a neighbouring Sn)"}}, "mean_isomer_shift_mm_per_s": -0.18}, "ground_state": {"method": "r²SCAN", "program": "dft", "energy_above_hull_meV_per_atom": 103, "magnetic_order": "none"}, "notes_on_the_results": {"notes": ["The parameters are for atoms at rest. Velocities are for the γ ray of 73 keV. The splitting has the sign of eQVzz, for the ground level's tabulated quadrupole moment Q of +751 mb (Stone, IAEA, INDC(NDS)-0833, 2021). A site's number counts its element's sites in the structure's order.", "At Ir1, a coarser mesh of k-points changes the quadrupole splitting by 0.03 mm/s.", "By Löwdin's projections in the DFT code, Ir1's d orbitals hold 8.26 electrons, and dxy + dx²−y² − (dxz + dyz)/2 − dz² is +0.04, with z along the axis of Vzz; Ir2's d orbitals hold 8.26 electrons, and dxy + dx²−y² − (dxz + dyz)/2 − dz² is −0.03, with z along the axis of Vzz. These counts move charge from anions to cations, so they compare only between sites with like neighbours, and to about 0.03 electron. A positive imbalance makes Vzz more positive, but uneven p orbitals, which aren't counted, often outweigh it.", "The isomer shift is against Ir metal, from the density at the nucleus by a straight line that is fitted to the measured shifts of 7 sites. So few sites make the known error itself unsure, and five of them are complex ions, which we calculated in salts of our own choice."]}, "run_times": {"this_property": ["r²SCAN single point with electric field gradients (10 atoms, 1,620 k-points): 2.5 min on 4 vCPUs (Intel Xeon).", "r²SCAN single point with electric field gradients on a coarser k-mesh as a check (10 atoms, 768 k-points): 36 s on 4 vCPUs (Intel Xeon).", "r²SCAN single point (10 atoms, 384 k-points): 73 s on 4 vCPUs (Intel Xeon).", "Together these used 17 vCPU-minutes."]}}